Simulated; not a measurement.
{"formula": "La2SnAs4", "space_group": "P-4m2", "property": "Mössbauer parameters", "of": {"nucleus": "119Sn"}, "method": {"name": "r²SCAN+rVV10", "program": "dft", "known_error": "In our tests its isomer shifts missed 27 measured ones by 0.12 mm/s on average, and its splittings were typically a quarter off, and too large for tin(II)."}, "notes": ["The parameters are for atoms at rest. Velocities are for the γ ray of 23.87 keV. The splitting has the sign of eQVzz, for the excited level's tabulated quadrupole moment Q of −132 mb (Stone, IAEA, INDC(NDS)-0833, 2021).", "The isomer shift is against CaSnO₃ or SnO₂, from the density at the nucleus by a straight line that is fitted to the measured shifts of 27 sites. How well it ranks similar crystals hasn't been tested.", "Spin–orbit coupling is left out, which can move the gradients at and beside Sn. In our tests it moved some heavy elements' by next to nothing, and Bi's in Bi₂Se₃ by over half."], "values": {"sites": {"Sn": {"isomer_shift_mm_per_s": 2.78, "quadrupole_splitting_mm_per_s": 0.29, "Vzz_1e21_V_per_m2": -3.52, "asymmetry": 0, "Vzz_axis": "along c"}}}, "structure": {"cell": {"a": 4.047, "c": 11.134}, "sites": [["La", "2g", 0, 0.5, 0.2856], ["Sn", "1a", 0, 0, 0], ["As", "1c", 0.5, 0.5, 0.5], ["As", "1d", 0, 0, 0.5], ["As", "2g", 0, 0.5, 0.8239]], "relaxed_in": "r²SCAN+rVV10", "starting_structure": "a calculated one from the Alexandria database"}, "ground_state": {"method": "r²SCAN+rVV10", "program": "dft", "energy_above_hull_meV_per_atom": 121, "magnetic_order": "none"}, "notes_on_the_results": {"notes": ["By Löwdin's projections, Sn's valence shell holds 1.62 s and 2.11 p electrons, of which the p orbital along the axis of Vzz holds 0.72 electrons, and the two across it 0.70 each on average. These counts move charge from anions to cations, so they compare only between sites with like neighbours, and to about 0.03 electron. In our tests an imbalance of under 0.2 electron followed the gradient poorly. In a few test crystals an s electron was worth about +3.6 mm/s of shift, and a p electron −0.4."]}, "run_times": {"this_property": ["r²SCAN+rVV10 single point with electric field gradients (7 atoms, 2,250 k-points): 13 s on 16 vCPUs (AMD EPYC).", "r²SCAN+rVV10 single point with electric field gradients (7 atoms, 968 k-points): 60 s on 4 vCPUs (Intel Xeon).", "r²SCAN+rVV10 single point (7 atoms, 486 k-points): 52 s on 4 vCPUs (Intel Xeon).", "Together these used 11 vCPU-minutes."]}}